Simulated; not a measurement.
{"material": "amorphous Al₀.₇Si₀.₃O₁.₂N₀.₃ on 4H-SiC", "family": "amorphous insulators on GaN and silicon carbide", "design": {"channel": "4H-SiC", "host": "Al", "guest": "Si", "share": 0.3, "nitrogen": 0.2}, "what": "one cell of amorphous Al₀.₇Si₀.₃O₁.₂N₀.₃", "formula": "Al35N15O60Si15", "method": "Quenched from the melt with the learned potential PET-MAD, which also gave the vibrations, and relaxed with its cell in r²SCAN (our DFT code). The gap with vibrations is from one snapshot, so its difference from the gap at rest is noisy. A gap is at Γ. It passes over one filled level for every 20 anions, and up to as many empty ones that are spread over fewer than ten atoms. Our DFT code is version 0.2.0, and VASP is version 6.6.1, in our patched build r10. PET-MAD gives forces in two ways, as the gradient of its energy and by a quicker direct prediction, which needn't agree with it. This cell was quenched with the gradient, and the glasses in the method's own check against measurements with the direct forces. The optical permittivity is from r²SCAN in VASP.", "check_against_measurements": {"summary": "Barriers for holes were compared with 18 photoemission values from three groups, mostly of simple oxides on GaN. A change of insulator within one group's values was 0.63 eV off, against 1.03 eV for predicting no change, but among the metal oxides alone it was hardly better than predicting no change. Barriers for electrons failed the same check (1.6 eV off, no better than no change), and oxynitrides, the interface's own dipole and the other properties are unchecked.", "properties": {"barrier for holes": {"bar": "missed, with an error in a change of 0.63 eV, where 0.5 was allowed and predicting no change gives 1.03", "least_change_taken_as_resolved": "0.65 eV"}}, "failed": {"barrier for electrons": "an error in a change of 1.63 eV, against a bar of 0.50 and 1.60 for predicting no change"}}, "known_limit": "Against 12 measured cases on GaN and SiC, ten of this method's conduction edges were within about 0.8 eV, as often high as low. MgO's was about 3 eV too low, and that of an oxide of Al and Ti 1.5 eV too high. So a change in the barrier for electrons between insulators was no better than predicting none.", "caveats": ["By our own rule, a cell is partly crystallised if its cations' strongest Bragg peak is over half a perfect crystal's. Glassy ones have 0.15 to 0.4 of it, and some lie between.", "The hybrid's gaps of these glasses can miss those of real films by about 2 eV either way. Silica's is 9.9 eV against a measured 8.9 (Afanas'ev and Stesmans, 2000), and MgO's barriers on GaN are 2.3 eV for holes and 0.1 for electrons, against a measured 1.2 and 2.8 (Supardan and colleagues, 2019)."], "quench_ps": 14.1, "partly_crystallised": false, "density_g_cm3": 2.812, "optical_permittivity_zz": 2.845, "gap_ev": {"r2scan": 3.909, "hse06": 4.847, "dielectric_dependent_pbe0": 6.516, "dielectric_dependent_pbe0_with_vibrations": 6.49}, "cations": {"Al": {"anions_around": 4.2, "median_bond_angstrom": 1.811}, "Si": {"anions_around": 4.067, "median_bond_angstrom": 1.664}}, "largest_force_left_ev_angstrom": 0.026, "structure_from_learned_potential": {"lattice_angstrom": [[11.442, 0.0, 0.0], [0.0, 11.442, 0.0], [0.0, 0.0, 11.442]], "sites_fractional": [["O", 0.5571, 0.7458, 0.0545], ["O", 0.1849, 0.7593, 0.8597], ["O", 0.9498, 0.9679, 0.528], ["N", 0.5049, 0.0212, 0.87], ["Al", 0.4515, 0.5506, 0.7673], ["O", 0.6852, 0.3144, 0.8838], ["Al", 0.5371, 0.0805, 0.7275], ["O", 0.8273, 0.155, 0.5412], ["Al", 0.3546, 0.972, 0.8569], ["O", 0.8856, 0.6938, 0.7008], ["O", 0.2094, 0.5213, 0.5186], ["O", 0.8708, 0.759, 0.4814], ["Al", 0.684, 0.0917, 0.5188], ["N", 0.2904, 0.9348, 0.7166], ["Al", 0.9822, 0.1223, 0.5175], ["O", 0.4818, 0.4229, 0.8452], ["Al", 0.87, 0.9003, 0.4033], ["Al", 0.1078, 0.4096, 0.5997], ["Al", 0.1708, 0.8342, 0.7255], ["Al", 0.478, 0.6566, 0.3772], ["Si", 0.7566, 0.7562, 0.7466], ["Si", 0.5246, 0.2976, 0.3974], ["Si", 0.8139, 0.1784, 0.6825], ["Al", 0.3331, 0.5205, 0.2484], ["O", 0.395, 0.8576, 0.1793], ["Al", 0.3549, 0.8951, 0.3302], ["Si", 0.9785, 0.0461, 0.0269], ["O", 0.0592, 0.009, 0.1322], ["Al", 0.5475, 0.9118, 0.4686], ["O", 0.0719, 0.3214, 0.0924], ["O", 0.2513, 0.0021, 0.2625], ["Al", 0.5384, 0.1038, 0.2686], ["O", 0.3833, 0.5329, 0.3968], ["N", 0.2709, 0.9612, 0.9861], ["Si", 0.4317, 0.7387, 0.117], ["O", 0.8151, 0.5105, 0.808], ["Al", 0.9713, 0.5302, 0.2846], ["Al", 0.2112, 0.4275, 0.8118], ["O", 0.5941, 0.1779, 0.4335], ["O", 0.807, 0.8871, 0.7089], ["O", 0.0524, 0.4018, 0.3164], ["O", 0.036, 0.1425, 0.3599], ["Al", 0.8437, 0.5932, 0.4954], ["Al", 0.318, 0.0261, 0.1216], ["N", 0.7061, 0.956, 0.0652], ["O", 0.6508, 0.7138, 0.6626], ["O", 0.1171, 0.7626, 0.5685], ["N", 0.4937, 0.9983, 0.5947], ["O", 0.4745, 0.0658, 0.1251], ["O", 0.1706, 0.5093, 0.9615], ["N", 0.0439, 0.2769, 0.5321], ["Al", 0.2488, 0.6305, 0.9176], ["Si", 0.6134, 0.6018, 0.5731], ["O", 0.8646, 0.2856, 0.3642], ["O", 0.4464, 0.2151, 0.7289], ["N", 0.7265, 0.7638, 0.8936], ["O", 0.8405, 0.9661, 0.2685], ["O", 0.4628, 0.2409, 0.2748], ["N", 0.4238, 0.3322, 0.5006], ["Si", 0.7715, 0.0403, 0.1719], ["N", 0.9106, 0.9405, 0.9483], ["Si", 0.9745, 0.6864, 0.0508], ["Al", 0.4073, 0.2883, 0.8697], ["Si", 0.7957, 0.8542, 0.9977], ["O", 0.7019, 0.9481, 0.4639], ["Si", 0.0031, 0.291, 0.3892], ["O", 0.5241, 0.6485, 0.8555], ["N", 0.474, 0.5513, 0.6095], ["Al", 0.8191, 0.4887, 0.0584], ["O", 0.2959, 0.1368, 0.5809], ["O", 0.9836, 0.5391, 0.5446], ["O", 0.8728, 0.1291, 0.0989], ["O", 0.4387, 0.6387, 0.2215], ["N", 0.2526, 0.2933, 0.8873], ["O", 0.678, 0.1279, 0.6804], ["O", 0.912, 0.103, 0.7438], ["Si", 0.3573, 0.2592, 0.6166], ["O", 0.8331, 0.5271, 0.3509], ["Al", 0.1412, 0.7088, 0.2391], ["Al", 0.9171, 0.9632, 0.7941], ["Al", 0.9191, 0.2824, 0.0819], ["Al", 0.3951, 0.2715, 0.1342], ["O", 0.4509, 0.7984, 0.4214], ["N", 0.6702, 0.5331, 0.0128], ["O", 0.6796, 0.13, 0.2222], ["Al", 0.9513, 0.5743, 0.7856], ["Al", 0.1683, 0.2274, 0.0002], ["O", 0.0428, 0.1463, 0.9539], ["Al", 0.0992, 0.6222, 0.493], ["O", 0.619, 0.3912, 0.3528], ["N", 0.2759, 0.3781, 0.6542], ["Al", 0.195, 0.8292, 0.0024], ["O", 0.2402, 0.7717, 0.3388], ["O", 0.2762, 0.939, 0.4812], ["O", 0.4825, 0.9909, 0.3496], ["Al", 0.5653, 0.0106, 0.013], ["Si", 0.8017, 0.3758, 0.8384], ["O", 0.3399, 0.4069, 0.1574], ["Al", 0.766, 0.3877, 0.3138], ["O", 0.0459, 0.6509, 0.3496], ["N", 0.0931, 0.7598, 0.0984], ["Si", 0.3591, 0.4701, 0.5382], ["O", 0.8378, 0.3093, 0.7196], ["O", 0.3248, 0.7079, 0.0271], ["Si", 0.6232, 0.664, 0.9532], ["O", 0.2747, 0.1773, 0.1046], ["Al", 0.936, 0.8265, 0.6125], ["O", 0.6138, 0.6483, 0.4384], ["O", 0.8106, 0.3704, 0.1618], ["O", 0.0295, 0.8869, 0.7267], ["Al", 0.5859, 0.4022, 0.9586], ["O", 0.9747, 0.6536, 0.9139], ["O", 0.0455, 0.898, 0.3524], ["Al", 0.1157, 0.4724, 0.0985], ["Al", 0.0968, 0.0227, 0.2755], ["O", 0.3015, 0.5626, 0.7952], ["O", 0.1936, 0.5652, 0.2042], ["O", 0.732, 0.5254, 0.5746], ["Si", 0.3426, 0.0008, 0.5944], ["O", 0.8859, 0.3709, 0.9577], ["N", 0.9625, 0.5512, 0.1228], ["O", 0.0712, 0.4741, 0.7442], ["O", 0.4894, 0.2858, 0.0104], ["O", 0.8523, 0.7567, 0.0864], ["Al", 0.1576, 0.8507, 0.4441]]}, "structure_after_r2scan": {"lattice_angstrom": [[11.122, -0.111, -0.129], [-0.111, 11.63, -0.088], [-0.129, -0.088, 11.578]], "sites_fractional": [["O", 0.5667, 0.7362, 0.0607], ["O", 0.1927, 0.7577, 0.8549], ["O", 0.9544, 0.9675, 0.5314], ["N", 0.5024, 0.0337, 0.8726], ["Al", 0.4534, 0.544, 0.7657], ["O", 0.6849, 0.3129, 0.8793], ["Al", 0.5382, 0.0867, 0.7314], ["O", 0.8294, 0.1519, 0.5457], ["Al", 0.3502, 0.9771, 0.8566], ["O", 0.8859, 0.6954, 0.704], ["O", 0.2119, 0.5227, 0.5212], ["O", 0.8697, 0.759, 0.4814], ["Al", 0.6765, 0.0915, 0.5271], ["N", 0.2922, 0.939, 0.7132], ["Al", 0.9867, 0.1216, 0.518], ["O", 0.4792, 0.4189, 0.8438], ["Al", 0.8678, 0.9025, 0.4063], ["Al", 0.1001, 0.4139, 0.5966], ["Al", 0.1748, 0.8315, 0.722], ["Al", 0.4793, 0.6573, 0.3789], ["Si", 0.756, 0.7555, 0.7503], ["Si", 0.5217, 0.2952, 0.3979], ["Si", 0.8241, 0.1763, 0.6856], ["Al", 0.3403, 0.5162, 0.2467], ["O", 0.4008, 0.8515, 0.181], ["Al", 0.3562, 0.8935, 0.3254], ["Si", 0.9714, 0.0516, 0.0325], ["O", 0.0614, 0.016, 0.1322], ["Al", 0.5488, 0.9118, 0.4709], ["O", 0.0764, 0.3361, 0.0932], ["O", 0.2523, 0.0015, 0.2596], ["Al", 0.5323, 0.1027, 0.273], ["O", 0.3847, 0.5313, 0.3958], ["N", 0.2669, 0.9608, 0.9838], ["Si", 0.4387, 0.7352, 0.1206], ["O", 0.8104, 0.507, 0.8023], ["Al", 0.9747, 0.5238, 0.2845], ["Al", 0.2081, 0.4272, 0.8074], ["O", 0.5938, 0.18, 0.436], ["O", 0.804, 0.8852, 0.7108], ["O", 0.0527, 0.3978, 0.3211], ["O", 0.0364, 0.1398, 0.3621], ["Al", 0.8401, 0.5922, 0.4872], ["Al", 0.3038, 0.0346, 0.1182], ["N", 0.7001, 0.956, 0.0672], ["O", 0.6474, 0.7096, 0.6662], ["O", 0.1238, 0.7623, 0.5675], ["N", 0.4997, 0.0055, 0.5938], ["O", 0.4657, 0.0689, 0.1274], ["O", 0.1741, 0.5134, 0.9564], ["N", 0.0424, 0.277, 0.5313], ["Al", 0.2571, 0.6304, 0.9094], ["Si", 0.6147, 0.5992, 0.5747], ["O", 0.8587, 0.2794, 0.3629], ["O", 0.4442, 0.2164, 0.7258], ["N", 0.7252, 0.7631, 0.8945], ["O", 0.8353, 0.9661, 0.2725], ["O", 0.4546, 0.2356, 0.2776], ["N", 0.4195, 0.3314, 0.4988], ["Si", 0.7662, 0.0392, 0.1773], ["N", 0.907, 0.9473, 0.948], ["Si", 0.9723, 0.6895, 0.0525], ["Al", 0.404, 0.2845, 0.8662], ["Si", 0.792, 0.8579, 0.9986], ["O", 0.7053, 0.9507, 0.4687], ["Si", 0.0012, 0.2874, 0.39], ["O", 0.5209, 0.6427, 0.8596], ["N", 0.4741, 0.548, 0.61], ["Al", 0.8215, 0.4837, 0.0602], ["O", 0.2911, 0.1358, 0.578], ["O", 0.9836, 0.5401, 0.5393], ["O", 0.8668, 0.1279, 0.1072], ["O", 0.4429, 0.6381, 0.2243], ["N", 0.2453, 0.2942, 0.8821], ["O", 0.6831, 0.13, 0.6876], ["O", 0.9238, 0.0997, 0.7445], ["Si", 0.3523, 0.2598, 0.6131], ["O", 0.8317, 0.5208, 0.3461], ["Al", 0.1447, 0.7043, 0.2377], ["Al", 0.9203, 0.9625, 0.7949], ["Al", 0.9241, 0.2777, 0.0723], ["Al", 0.4, 0.2703, 0.133], ["O", 0.4538, 0.7975, 0.4216], ["N", 0.6731, 0.5296, 0.0105], ["O", 0.6743, 0.1298, 0.2234], ["Al", 0.9483, 0.5764, 0.7863], ["Al", 0.1644, 0.2424, 0.0015], ["O", 0.0227, 0.1669, 0.9716], ["Al", 0.1031, 0.6231, 0.4925], ["O", 0.6155, 0.3875, 0.3478], ["N", 0.2723, 0.3767, 0.6517], ["Al", 0.2026, 0.8228, 0.0015], ["O", 0.2396, 0.7759, 0.3382], ["O", 0.2783, 0.9402, 0.4787], ["O", 0.485, 0.9885, 0.3519], ["Al", 0.5604, 0.0206, 0.0165], ["Si", 0.8042, 0.3756, 0.8364], ["O", 0.3569, 0.4078, 0.1539], ["Al", 0.7646, 0.3805, 0.3067], ["O", 0.0508, 0.6466, 0.3486], ["N", 0.0986, 0.7593, 0.0993], ["Si", 0.3575, 0.4679, 0.537], ["O", 0.8507, 0.3049, 0.7261], ["O", 0.3303, 0.7072, 0.0245], ["Si", 0.626, 0.659, 0.9556], ["O", 0.2687, 0.1832, 0.1016], ["Al", 0.9311, 0.8272, 0.6139], ["O", 0.6184, 0.6467, 0.4426], ["O", 0.8143, 0.3649, 0.1574], ["O", 0.031, 0.883, 0.7285], ["Al", 0.587, 0.3994, 0.9564], ["O", 0.9702, 0.6518, 0.9178], ["O", 0.0408, 0.8985, 0.3523], ["Al", 0.1143, 0.4842, 0.0896], ["Al", 0.0937, 0.021, 0.2777], ["O", 0.3003, 0.5596, 0.788], ["O", 0.1985, 0.5635, 0.2015], ["O", 0.7349, 0.5248, 0.5743], ["Si", 0.3432, 0.0045, 0.5925], ["O", 0.8893, 0.3754, 0.957], ["N", 0.9623, 0.5566, 0.1248], ["O", 0.0661, 0.4768, 0.7414], ["O", 0.4901, 0.2821, 0.007], ["O", 0.8527, 0.7645, 0.0863], ["Al", 0.1555, 0.8508, 0.4437]]}, "run_times": ["r²SCAN and HSE06 on the channel's crystal in our DFT code (8 atoms): 8 s on 16 vCPUs (Intel Xeon).", "melt and quench of the insulator on the channel with PET-MAD, 10 runs (294 atoms): 1,476 to 3,070 s each on 16 vCPUs (AMD EPYC).", "r²SCAN relaxation of the stack in our DFT code, 10 runs (390 atoms): 144 to 233 s each on 16 vCPUs (AMD EPYC, Intel Xeon).", "melt, quench and vibrations of the glass with PET-MAD, on its energy's gradient, 6 runs (125 atoms): 3,963 to 4,292 s each on 4 vCPUs (AMD EPYC).", "r²SCAN relaxation of the glass in our DFT code, 6 runs (125 atoms): 87 to 322 s each on 16 vCPUs (AMD EPYC).", "levels of the glass in our DFT code, once with HSE06 and twice with dielectric-dependent PBE0, 6 runs (125 atoms): 143 to 251 s each on 16 vCPUs (AMD EPYC, Intel Xeon)."]}